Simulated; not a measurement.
{"formula": "Pt3Ga2Sb", "space_group": "Cmcm", "property": "optical response and colour of a metal", "method": {"name": "r²SCAN", "program": "dft", "known_error": "In our tests on 21 metals, its reflectance near 633 nm missed the measured one by 4 percentage points in the median, but by 19 to 28 in copper, TiN and AuAl₂, and in an earlier test by 38 in VN."}, "notes": ["The spectrum is that of independent particles, without local fields or spin–orbit coupling. The free electrons' damping isn't calculated, but taken as 0.1 eV. The transitions between bands are smeared by 0.1 eV, and their lifetimes, which would smooth peaks and dips, are left out.", "A reflectance is a flat surface's at normal incidence, and the colour is that of its mirror reflection in daylight. They and ε are means over polarisations. The film is free-standing and has that mean ε, and the sunlight is AM1.5G. The sphere is far smaller than the wavelength, and a value for a range is a mean over photon energy.", "The lowest plasmon is taken as the first energy at which ε₁ rises through zero with an ε₂ under 2, or under 5 if that zero is sharp. The strongest peak of energy loss can lie far higher. Over 8 eV ε₁ often grazes zero, so the plasmon can be many eV wide, and another zero could have counted. Its energy hasn't been tested against measurement."], "values": {"unscreened_plasma_energy_of_free_electrons_eV": 5.56, "least_unscreened_plasma_energy_over_polarisations_eV": 5.07, "polarisation_of_plasmon_and_onset": "along b", "lowest_plasmon_eV": 16.77, "interband_onset_eV": null, "reflectance_percent": {"450 nm": 53, "550 nm": 53, "633 nm": 57, "650 nm": 58}, "permittivity_at_633_nm": {"ε1": -7.1, "ε2": 11}, "interband_ε2": {"0.5 eV": 93, "0.75 eV": 56, "1 eV": 37, "1.25 eV": 26, "1.5 eV": 18, "2 eV": 11, "3 eV": 10, "5 eV": 9.3}, "plasmonic_quality_−ε1/ε2_at_633_nm": 0.64, "colour_CIELAB": {"L*": 78, "a*": 4, "b*": 1, "C*": 4}, "sunlight_absorbed_by_an_opaque_piece_percent": 35, "daylight_through_a_10_nm_film_percent": 34, "width_of_hyperbolic_range_eV": 0.0, "absorption_of_a_small_sphere_in_water_um2_per_um3": {"400 to 700 nm": 17, "700 to 1350 nm": 6.1}, "mean_interband_ε2_from_800_to_2500_nm": 43}, "structure": {"cell": {"a": 11.54, "b": 6.897, "c": 5.461}, "sites": [["Pt", "4a", 0, 0, 0], ["Pt", "8e", 0.321, 0, 0], ["Ga", "8g", 0.1646, 0.1754, 0.25], ["Sb", "4c", 0, 0.6691, 0.25]], "relaxed_in": "r²SCAN", "starting_structure": "a calculated one from the Alexandria database"}, "ground_state": {"method": "r²SCAN", "program": "dft", "energy_above_hull_meV_per_atom": 24, "magnetic_order": "none"}, "notes_on_the_results": {"notes": ["The free electrons' plasma energy is 5.56 eV (5.5 along a, 6.1 along b and 5.1 along c). The plasmon is given for light polarised along b, where the crystal conducts best. With the transitions between bands, the lowest plasmon lies at 16.77 eV, where that polarisation's ε₁ rises through zero and ε₂, with the free electrons' part, is 1.1.", "For light polarised along b, the ε₂ of the transitions between bands is already over 1 at 0.3 eV, the lowest energy that is looked at, so no onset is given. A clear window, in which it stays under 1 just above the plasmon, is looked for only where the plasmon lies under 5 eV.", "At 633 nm, by axis, ε is −12 + 14i along a, −14 + 13i along b and 5.2 + 6.9i along c. Depending on the polarisation, it reflects 70% along a, 73% along b and 29% along c, a contrast of 44 points.", "The absorption of a small sphere of it in water has no strong, clear peak between 0.5 and 5 eV, but rises to 58 μm² per μm³ by 5 eV. The sphere's plasmon needs ε₁ near −3.5 and a small ε₂.", "From 1.72 eV to 5.13 eV, ε₁ is negative for one polarisation and positive for another. But to count as hyperbolic it has to be larger in size than ε₂ in both, and no such range is 0.05 eV wide. Within that stretch it comes nearest at 2.04 eV, where ε is −10 + 13i along a, −12 + 12i along b and 6.6 + 8.1i along c."]}, "run_times": {"this_property": ["r²SCAN single point with independent-particle optics (12 atoms, 256 k-points, 64-point k-mesh for the optics, 192 bands, k·p interpolation between the k-points): 3.0 min on 4 vCPUs (AMD EPYC)."]}}